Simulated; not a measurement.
{"formula": "Ba3CaTe4", "space_group": "Cmmm", "property": "relaxed structure and formation energy", "method": {"name": "r²SCAN+rVV10", "program": "dft", "known_error": "On compounds with a large volume per atom in our tests, it missed measured formation enthalpies by 0.06 eV per atom and volumes by 1.7% on average. Its competing phases and elements may have used any of our builds. Put on one zero, their energies agreed within 0.13 meV per atom in nine of ten, but about one magnetic run in fifty ended in another state."}, "notes": ["A learned potential took the relaxation's first steps, and DFT finished it. No distortion of lower symmetry was looked for, except any that an order of spins or orbitals brings, so the crystal may be unstable against one.", "The values with spin–orbit coupling rest on a further run, with no atom moved. All the others leave it out.", "The hull is built from a list of measured and predicted phases of these elements, in the same method. Most of those were relaxed by a learned potential and then loosely by DFT, which in a few left the potential's cell as it was.", "A label such as Ba1 counts that element's sites, in the structure's order.", "The formation energy is relative to bcc Ba, fcc Ca and trigonal Te.", "The gap in r²SCAN+rVV10 is typically 20 to 30% too narrow, by our tests.", "With spin–orbit coupling a gap in r²SCAN+rVV10 is usually too narrow, so it needn't be nearer the real one than the gap without."], "values": {"formation_energy_eV_per_atom": -2.032, "energy_above_hull_meV_per_atom": 35, "cohesive_energy_eV_per_atom": 4.4, "band_gap_eV": 1.83, "gap_is_direct": false, "least_direct_gap_eV": 1.85, "density_g_per_cm3": 4.95, "volume_Å3_per_atom": 40.38, "magnetic_order": "none", "formation_energy_with_spin_orbit_eV_per_atom": -2.025, "band_gap_with_spin_orbit_eV": 1.56, "least_direct_gap_with_spin_orbit_eV": 1.58, "dimensions_of_bonding": 3, "is_polar": false, "nearest_neighbours_Å": {"Ca–Te": 3.31, "Ba–Te": 3.43}, "neighbours": {"Ba1": "6 Te at 3.55 Å [BaTe₆ octahedron, angles 86 to 94°]", "Ba2": "6 Te at 3.43 Å [BaTe₆ octahedron, angles 86 to 94°]", "Ca": "6 Te (2 at 3.31 and 4 at 3.32 Å) [CaTe₆ octahedron, angles 86 to 94°]", "Te1": "2 Ca at 3.32 Å and 4 Ba (2 at 3.43 and 2 at 3.55 Å)", "Te2": "1 Ca at 3.31 Å and 5 Ba (4 at 3.43 and 1 at 3.55 Å)"}, "lowest_mixture_of_other_formulas": [{"formula": "BaTe", "space_group": "Fm-3m", "share_of_atoms": 0.75, "formation_energy_eV_per_atom": -2.114, "structure_is_from": "the Materials Project"}, {"formula": "CaTe", "space_group": "Fm-3m", "share_of_atoms": 0.25, "formation_energy_eV_per_atom": -1.927, "structure_is_from": "the Materials Project"}], "energy_above_that_mixture_meV_per_atom": 35}, "structure": {"cell": {"a": 9.707, "b": 13.72, "c": 4.851}, "sites": [["Ba", "2a", 0, 0, 0], ["Ba", "4f", 0.25, 0.25, 0.5], ["Ca", "2b", 0.5, 0, 0], ["Te", "4h", 0.2665, 0, 0.5], ["Te", "4i", 0, 0.2587, 0]], "relaxed_in": "r²SCAN+rVV10", "before_relaxation": {"source": "a calculated one from the Alexandria database", "space_group": "Cmmm", "cell": {"a": 9.801, "b": 13.855, "c": 4.9}, "sites": [["Ba", "2a", 0, 0, 0], ["Ba", "4f", 0.25, 0.25, 0.5], ["Ca", "2b", 0.5, 0, 0], ["Te", "4h", 0.2667, 0, 0.5], ["Te", "4i", 0, 0.259, 0]]}}, "notes_on_the_results": {"notes": ["Through its 6 Te, Ba1 shares edges with 10 Ba and 2 Ca, and corners with 6 Ca. Through its 6 Te, Ba2 shares edges with 8 Ba and 4 Ca, and corners with 6 Ba (Ba–Te–Ba 175 to 176°). Through its 6 Te, Ca shares edges with 10 Ba and 2 Ca, and corners with 6 Ba.", "Another structure of this formula, one from Alexandria in space group P2/c, lies 4 meV per atom below the crystal, which counts as a tie, and has nearly the same volume.", "No moments survive from a start with parallel spins.", "The band gap is indirect, from Γ to the zone-boundary point k = (0, 1, 0.5). The least direct gap lies at Γ. Here k is in the reciprocal axes of the conventional cell."]}, "run_times": {"relaxation_and_ground_state": ["The learned potential PET-MAD, first guess at the structure, which DFT may not use (8 atoms): 13 s on 4 vCPUs (AMD EPYC).", "r²SCAN+rVV10 single point, 2 runs (8 atoms): 8 s (16 k-points) and 15 s (32 k-points, spin-polarised) on 4 vCPUs (AMD EPYC).", "r²SCAN+rVV10 relaxation (8 atoms, 32 k-points, 4 steps): 14 s on 4 vCPUs (AMD EPYC).", "r²SCAN+rVV10 relaxation (8 atoms, 120 k-points, 3 steps): 9 s on 16 vCPUs (AMD EPYC).", "r²SCAN+rVV10 single point with band energies, 2 runs (8 atoms, 32 k-points): 14 s (bands at 18 k-points) and 18 s (bands at 45 k-points) on 4 vCPUs (AMD EPYC).", "r²SCAN+rVV10+SOC single point with band energies, 2 runs (8 atoms, 16 k-points): 12 s (with a search for the band edges over many further k-points) and 15 s (bands at 10 k-points) on 16 vCPUs (AMD EPYC).", "Together these used 15 vCPU-minutes."]}}